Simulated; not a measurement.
{"formula": "Bi2GeS4", "space_group": "R-3m", "property": "dielectric response", "method": {"name": "r²SCAN perturbation theory for the field, and r²SCAN+rVV10 finite displacements for the vibrations, at 0 K", "program": "dft", "known_error": "In our tests of r²SCAN on salts of Pb or Bi, without spin–orbit coupling, the electronic permittivity was typically 26% too low where it was over 10 (6 crystals)."}, "notes": ["The indices and the reflectance, at normal incidence, hold well below the gap and above the vibrations, and the polarisability is by Clausius and Mossotti's relation. A single permittivity is a mean over directions, and the single index and the reflectance follow from the mean electronic permittivity. The principal indices are listed lowest first, and the birefringence is their spread.", "Tensors have x along a and y in the plane of a and b, and a Born tensor is that of the atom at its site's listed position, with a row for each direction of the field. An element's sites are numbered in the structure's order.", "The listed frequencies are harmonic, at Γ and transverse, with each degenerate set given once, and a negative one is imaginary. Stability away from Γ wasn't calculated.", "The remaining notes are on the crystal's structure and ground state.", "The ground state's two gaps alone don't show whether spin–orbit coupling has inverted the bands.", "Without spin–orbit coupling, the gap in r²SCAN+rVV10 of a compound of Pb, Bi or Po can be far wider than the real one, as it is in PbTe and Bi₂Te₃.", "With spin–orbit coupling a gap in r²SCAN+rVV10 is usually too narrow, unless the bands are inverted, so it needn't be nearer the real one than the gap without."], "caution": "Some of these results are doubtful; see the notes after them.", "values": {"static_permittivity": null, "electronic_permittivity": 14.2, "ionic_permittivity": null, "refractive_index": 3.77, "principal_refractive_indices": [3.125, 4.06, 4.06], "birefringence": 0.935, "reflectance_below_the_gap": 0.338, "electronic_polarisability_Å3_per_formula_unit": 33.1, "static_permittivity_tensor": null, "electronic_permittivity_tensor": [[16.5, 0, 0], [0, 16.5, 0], [0, 0, 9.76]], "born_charges_e": [{"site": "Bi", "mean": 5.17, "tensor": [[6.37, 0, 0], [0, 6.37, 0], [0, 0, 2.77]]}, {"site": "Ge", "mean": 4.56, "tensor": [[5.7, 0, 0], [0, 5.7, 0], [0, 0, 2.29]]}, {"site": "S1", "mean": -3.23, "tensor": [[-4.24, 0, 0], [0, -4.24, 0], [0, 0, -1.23]]}, {"site": "S2", "mean": -4.22, "tensor": [[-4.98, 0, 0], [0, -4.98, 0], [0, 0, -2.69]]}], "infrared_active_frequencies_cm-1": [-53, 76, 136, 210, 213, 268], "permittivity_that_each_adds": null, "other_optical_frequencies_cm-1": [33, 62, 174, 222, 254, 278], "highest_polar_longitudinal_frequency_cm-1": 269}, "structure": {"cell": {"a": 3.959, "c": 37.547}, "sites": [["Bi", "6c", 0, 0, 0.4238], ["Ge", "3a", 0, 0, 0], ["S", "6c", 0, 0, 0.1294], ["S", "6c", 0, 0, 0.2936]], "relaxed_in": "r²SCAN+rVV10", "starting_structure": "a calculated one, made by putting other elements into a structure from the Materials Project or the Crystallography Open Database and relaxing it with the learned potential PET-OMat"}, "ground_state": {"method": "r²SCAN+rVV10", "program": "dft", "energy_above_hull_meV_per_atom": 68, "magnetic_order": "none"}, "notes_on_the_results": {"notes": ["The least direct gap is only 0.96 eV in r²SCAN, whose gaps are usually too narrow, and spin–orbit coupling is left out, so the electronic permittivity and the figures that follow from it may be far off.", "The static permittivity is too unsure to count as a result. A vibration at Γ is imaginary, at 53i cm⁻¹, so in r²SCAN+rVV10 the crystal would distort, unless zero-point motion or heat holds it. The ions' response holds only at a minimum. Moving the atoms along the vibration at 53i cm⁻¹ would lower the space group to Cm or C2, or further, depending on how its components are combined. From the electrons and the real vibrations alone, the static permittivity would be 62.3 in the plane of a and b and 14.3 along c, with a mean of 46.3.", "The lowest optical vibration's kinetic energy is 59% Ge and 41% S, and the highest one's 85% S and 15% Bi.", "By site, the lowest vibration's kinetic energy is 59% Ge, 29% S2 and 12% S1.", "Spin–orbit coupling may invert the bands, and these values, which leave it out, could then be far off.", "The structure's symmetry forbids piezoelectricity.", "The remaining notes are on the crystal's structure and ground state.", "Another structure of this formula, one built by analogy with a form of PbBi₂S₄, in space group Pnma, lies 9 meV per atom below the crystal."]}, "run_times": {"this_property": ["r²SCAN+rVV10 finite-difference Γ-point phonons with their ground state (7 atoms, 128 k-points): 13 s on 16 vCPUs (AMD EPYC).", "r²SCAN DFPT permittivity and Born charges with their ground state (7 atoms, 128 k-points, 1,024-point k-mesh for the density and further k-points of its own for the field's response): 3.9 min on 4 vCPUs (Intel Xeon 6975P-C).", "Together these used 19 vCPU-minutes."]}}